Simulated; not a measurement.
{"material": "amorphous SiO₂/largely crystalline HfO₂ with an oxide layer of 75% Lu and 25% Al", "family": "dipole layers between amorphous silica and largely crystalline hafnia", "design": {"dopant": "Al", "codopant": "Lu", "share": 75}, "added_cations_1e14_per_cm2": {"Al": 1.81, "Lu": 5.44}, "method": "Learned potentials made this structure. NEP89 quenched the two films, and PET-MAD relaxed them, and then, with every mass set to 25 u, melted the middle of the stack at 5000 K, held it at 3200 K for 4.5 ps, cooled it to 1400 K in 9 ps and then to 100 K, and relaxed it. r²SCAN at 500 eV (PAW, Γ point, dipole correction) then relaxed it for up to 12 steps, towards 0.12 eV/Å. Atoms tagged 0 stayed where the potentials put them, and those tagged 2 moved as one body. The undoped stacks' and crystalline oxides' values were calculated beforehand in the DFT code, with the same PAW files. A threshold shift is the vacuum step of a blank, which is the same stack with a layer of HfO₂, less this stack's.", "check_against_measurements": "This method missed its check: for six elements, differences between mean shifts were 0.32 V off, where 0.25 was allowed and predicting no change gives 0.44. That supports a large change's direction, and not its size. The other quantities are unchecked. Measured with Al alone, in other stacks: +40 mV for each 10¹⁴/cm² (Suarez-Segovia et al., IEEE Electron Device Letters), and +0.12 V for 0.56 nm of its oxide (Zheng et al., IEEE Transactions on Electron Devices, 2022). No measured shift was compared for Lu.", "limits": "There is no silicon channel, gate metal or fixed charge, and the layer was put at the interface by hand. The potentials have no explicit long-range electrostatics. PET-MAD's energies favour large dipoles more than r²SCAN's do, so it probably exaggerates differences between layers. The slab's free faces can set its gap. The melt's height is fixed by an assumed volume for each oxide, which the added thickness mostly repeats.", "note": "This is one small glass. Its step scatters from glass to glass by 0.6 to 1.2 V, depending on the layer, so only the mean of many is a prediction. A state's shares are as the DFT code divides it among the atoms, and another division would give other shares.", "zero_of_the_shifts": "The blank only adds HfO₂ to HfO₂, which should shift nothing, yet its vacuum step lies 0.26 ± 0.05 V from that of the stack with no layer, for an unknown cause. So the zero of these shifts is unsure by about that much, and those from the blank were mostly more negative than the measured ones. This layer's mean shift is negative from the blank and positive from the stack with no layer, so the calculation doesn't show which way it moves a threshold.", "threshold_shift_of_all_cells_V": {"mean": -0.116, "standard_error": 0.075, "cells": 128, "mean_from_the_stack_with_no_layer": 0.149}, "r2SCAN": {"vacuum_step_hafnia_less_silica_eV": -0.816, "slab_gap_eV": 4.115, "highest_filled_state_shares": {"Si": 0.01, "O": 0.86, "Hf": 0.02, "Lu": 0.11, "Al": 0.0}, "lowest_empty_state_shares": {"Si": 0.0, "O": 0.4, "Hf": 0.6, "Lu": 0.0, "Al": 0.0}, "threshold_shift_V": -0.657, "largest_force_left_eV_per_angstrom": 0.755, "dopants": {"Al": {"effective_coordination_number": 4.81, "oxygen_bond_angstrom": 1.857, "share_of_its_oxygens_on_Si": 0.11, "share_of_its_oxygens_on_Hf": 0.89}, "Lu": {"effective_coordination_number": 4.92, "oxygen_bond_angstrom": 2.166, "share_of_its_oxygens_on_Si": 0.38, "share_of_its_oxygens_on_Hf": 0.65}}, "Si_O_Si_bridges": 38, "oxygens_on_one_Si": 19, "O_O_bonds": 0}, "structure_from_the_learned_potentials": {"cell_angstrom": [10.5, 10.5, 29.0], "elements": "Si Si O O O O O Si O O Si O O O Si O O O Si O O Si Si O O O O Si O O O O Si O Si O Si O Si O O O O O Si O Si Si Si O O Si Si O O O O O O Si O O O O O Si O Si Si O Si O O O O Hf O Hf Hf Hf O O O O O O Hf Hf Hf O O O Hf Hf Hf O O O O O Hf O O O O Hf Hf O O Hf O Hf O O O Hf Hf O O O Hf Hf O O Hf O Hf Hf O Hf O Hf O O O O O O O O O O O O O Lu Lu O O Lu Lu Al O O O Al O O Lu O Lu O O O", "tags": "00011101010000001100100100011011000111101101111110000000010110110001011022212212211211211212211211212222111122221212121212111122212211111111222211111111111111111111", "positions_angstrom": [[7.484, 8.54, 6.331], [7.099, 0.85, 6.32], [1.597, 6.34, 5.989], [5.791, 9.587, 12.323], [5.639, 3.912, 13.154], [9.012, 7.86, 11.125], [4.735, 9.194, 8.998], [2.597, 9.713, 15.048], [6.748, 2.186, 5.454], [8.212, 10.367, 11.646], [2.865, 2.581, 6.456], [6.34, 3.605, 7.564], [8.898, 7.745, 6.378], [1.711, 3.65, 6.02], [1.023, 4.974, 6.631], [5.766, 0.5, 7.22], [4.285, 1.812, 14.156], [9.669, 3.712, 14.384], [5.43, 6.338, 6.095], [4.28, 2.982, 5.816], [6.378, 1.574, 12.412], [6.027, 9.98, 8.47], [9.657, 0.68, 8.15], [9.671, 2.984, 11.663], [5.428, 6.012, 7.71], [2.886, 7.628, 7.946], [1.308, 4.886, 8.233], [5.88, 2.23, 16.672], [1.361, 6.23, 10.603], [9.919, 5.189, 6.439], [6.444, 0.282, 9.863], [8.661, 5.346, 12.377], [6.574, 5.019, 8.347], [10.076, 2.051, 8.944], [5.82, 3.424, 6.023], [1.405, 3.186, 10.22], [6.613, 0.194, 11.53], [2.162, 3.033, 15.703], [8.352, 6.954, 12.353], [6.456, 7.503, 5.665], [0.864, 7.396, 13.671], [9.828, 4.652, 9.705], [7.07, 8.876, 7.88], [2.079, 0.678, 14.644], [5.717, 2.404, 13.665], [6.445, 4.852, 9.905], [9.722, 4.193, 12.843], [2.72, 2.172, 14.412], [9.357, 9.522, 10.885], [3.097, 2.569, 8.056], [2.08, 8.963, 5.86], [1.762, 10.338, 6.69], [2.645, 7.499, 6.341], [8.332, 1.097, 7.34], [2.472, 10.2, 8.134], [7.482, 9.965, 5.52], [10.321, 6.966, 8.39], [2.7, 8.702, 10.328], [4.007, 6.961, 5.652], [0.389, 5.863, 9.435], [9.202, 9.197, 15.99], [2.395, 1.121, 5.936], [9.415, 10.019, 9.284], [3.532, 4.398, 10.087], [0.201, 0.15, 7.02], [9.241, 6.435, 7.268], [7.943, 5.784, 7.96], [10.222, 3.126, 10.15], [3.154, 8.936, 8.868], [0.256, 9.782, 11.57], [2.521, 3.682, 9.111], [5.884, 4.93, 5.367], [5.585, 4.195, 21.616], [5.587, 7.695, 21.61], [8.113, 0.702, 21.81], [10.266, 7.664, 15.254], [8.11, 7.7, 21.807], [4.328, 0.695, 23.194], [2.547, 9.226, 17.945], [9.578, 4.197, 23.205], [2.858, 7.692, 21.8], [4.146, 2.526, 19.478], [1.04, 3.886, 17.788], [0.338, 0.708, 21.612], [1.47, 8.884, 15.942], [9.487, 5.858, 19.658], [4.33, 4.193, 23.199], [8.097, 2.378, 18.524], [0.198, 4.451, 15.999], [5.618, 2.447, 23.573], [4.344, 1.88, 16.916], [0.334, 4.195, 21.622], [9.579, 7.698, 23.194], [7.933, 9.511, 17.368], [0.076, 4.163, 19.527], [3.179, 2.441, 23.628], [1.132, 9.441, 19.832], [4.203, 6.113, 19.919], [0.37, 9.45, 23.556], [1.534, 5.779, 19.947], [1.747, 9.446, 22.089], [0.336, 7.694, 21.612], [2.862, 0.698, 21.803], [3.18, 9.443, 23.614], [1.608, 7.431, 18.196], [0.143, 7.516, 19.553], [5.181, 4.274, 19.463], [6.757, 2.528, 19.99], [8.429, 5.953, 23.627], [9.582, 0.699, 23.197], [5.589, 0.705, 21.614], [1.743, 2.445, 22.102], [4.02, 7.494, 17.76], [5.618, 9.446, 23.561], [1.538, 2.505, 19.903], [6.995, 5.948, 22.099], [2.751, 2.701, 17.881], [8.11, 4.198, 21.819], [9.049, 3.996, 17.835], [3.18, 5.948, 23.625], [5.422, 7.758, 19.473], [6.997, 9.45, 22.097], [4.985, 7.276, 15.043], [6.724, 1.043, 17.572], [0.36, 0.85, 19.469], [6.686, 5.877, 19.744], [4.327, 7.692, 23.189], [1.742, 5.942, 22.101], [8.431, 9.449, 23.625], [2.296, 4.539, 11.882], [0.369, 5.95, 23.573], [6.994, 2.449, 22.104], [3.001, 8.86, 13.74], [9.182, 0.577, 18.288], [6.669, 9.431, 19.917], [9.524, 2.462, 19.933], [9.088, 8.12, 18.476], [9.421, 6.087, 16.25], [1.837, 0.715, 18.012], [3.768, 9.606, 16.251], [8.431, 2.448, 23.633], [5.618, 5.947, 23.566], [0.37, 2.445, 23.576], [2.859, 4.194, 21.816], [6.558, 7.758, 17.733], [1.649, 8.379, 11.983], [6.439, 8.459, 13.912], [0.627, 4.941, 12.716], [3.521, 5.885, 12.615], [2.943, 6.769, 14.475], [5.551, 5.313, 11.69], [5.158, 8.258, 16.486], [6.322, 3.546, 17.624], [6.72, 6.946, 12.287], [1.431, 5.896, 15.69], [2.909, 6.16, 18.669], [6.474, 9.367, 15.894], [6.482, 2.311, 15.17], [8.111, 6.117, 18.05], [8.606, 7.678, 13.808], [5.324, 0.712, 19.495], [2.362, 2.954, 13.038], [3.586, 4.6, 18.072], [4.057, 9.486, 19.278]]}, "structure_after_r2SCAN": {"cell_angstrom": [10.5, 10.5, 29.0], "elements": "Si Si O O O O O Si O O Si O O O Si O O O Si O O Si Si O O O O Si O O O O Si O Si O Si O Si O O O O O Si O Si Si Si O O Si Si O O O O O O Si O O O O O Si O Si Si O Si O O O O Hf O Hf Hf Hf O O O O O O Hf Hf Hf O O O Hf Hf Hf O O O O O Hf O O O O Hf Hf O O Hf O Hf O O O Hf Hf O O O Hf Hf O O Hf O Hf Hf O Hf O Hf O O O O O O O O O O O O O Lu Lu O O Lu Lu Al O O O Al O O Lu O Lu O O O", "tags": "00011101010000001100100100011011000111101101111110000000010110110001011022212212211211211212211211212222111122221212121212111122212211111111222211111111111111111111", "positions_angstrom": [[7.484, 8.54, 6.331], [7.099, 0.85, 6.32], [1.597, 6.34, 5.989], [5.541, 9.839, 12.196], [5.964, 4.046, 12.988], [9.486, 7.828, 11.026], [4.735, 9.194, 8.998], [2.703, 9.795, 14.62], [6.748, 2.186, 5.454], [8.044, 9.949, 11.671], [2.865, 2.581, 6.456], [6.34, 3.605, 7.564], [8.898, 7.745, 6.378], [1.711, 3.65, 6.02], [1.023, 4.974, 6.631], [5.766, 0.5, 7.22], [4.538, 1.878, 13.748], [9.498, 3.666, 14.36], [5.43, 6.338, 6.095], [4.28, 2.982, 5.816], [6.689, 1.708, 12.126], [6.027, 9.98, 8.47], [9.657, 0.68, 8.15], [9.766, 2.986, 11.657], [5.428, 6.012, 7.71], [2.886, 7.628, 7.946], [1.308, 4.886, 8.233], [5.996, 2.219, 16.281], [1.217, 6.124, 10.662], [9.919, 5.189, 6.439], [6.527, 0.341, 9.76], [8.996, 5.396, 12.241], [6.574, 5.019, 8.347], [10.076, 2.051, 8.944], [5.82, 3.424, 6.023], [1.398, 3.217, 10.156], [6.588, 0.236, 11.394], [2.422, 3.088, 15.198], [8.628, 6.962, 12.179], [6.456, 7.503, 5.665], [0.976, 7.259, 13.581], [9.77, 4.604, 9.624], [7.07, 8.876, 7.88], [2.252, 0.754, 14.18], [5.986, 2.504, 13.37], [6.456, 4.84, 9.896], [9.781, 4.131, 12.879], [2.969, 2.189, 13.945], [9.423, 9.551, 10.855], [3.097, 2.569, 8.056], [2.08, 8.963, 5.86], [1.762, 10.338, 6.69], [2.645, 7.499, 6.341], [8.332, 1.097, 7.34], [2.472, 10.2, 8.134], [7.482, 9.965, 5.52], [10.321, 6.966, 8.39], [2.648, 8.61, 10.294], [4.007, 6.961, 5.652], [0.321, 5.816, 9.41], [9.231, 9.394, 15.552], [2.395, 1.121, 5.936], [9.391, 10.037, 9.281], [3.511, 4.5, 9.999], [0.201, 0.15, 7.02], [9.241, 6.435, 7.268], [7.943, 5.784, 7.96], [10.232, 3.119, 10.126], [3.154, 8.936, 8.868], [0.238, 10.08, 11.573], [2.527, 3.7, 9.079], [5.884, 4.93, 5.367], [5.68, 4.218, 21.085], [5.682, 7.718, 21.079], [8.207, 0.724, 21.279], [10.349, 7.836, 15.069], [8.204, 7.723, 21.276], [4.423, 0.718, 22.662], [2.672, 9.289, 17.488], [9.673, 4.22, 22.674], [2.953, 7.715, 21.27], [4.238, 2.533, 19.022], [1.022, 3.685, 17.235], [0.432, 0.731, 21.081], [1.546, 9.06, 15.559], [9.579, 5.94, 19.235], [4.424, 4.216, 22.668], [8.219, 2.411, 18.1], [0.584, 4.526, 15.457], [5.713, 2.47, 23.042], [4.476, 1.8, 16.511], [0.429, 4.218, 21.091], [9.673, 7.721, 22.663], [8.008, 9.606, 16.992], [0.144, 4.206, 19.014], [3.274, 2.464, 23.097], [1.253, 9.483, 19.336], [4.242, 6.164, 19.285], [0.465, 9.473, 23.025], [1.623, 5.778, 19.334], [1.841, 9.469, 21.558], [0.431, 7.717, 21.081], [2.957, 0.721, 21.272], [3.274, 9.466, 23.083], [1.724, 7.543, 17.699], [0.267, 7.549, 19.04], [5.252, 4.303, 18.951], [6.843, 2.536, 19.505], [8.523, 5.976, 23.096], [9.676, 0.722, 22.666], [5.684, 0.728, 21.083], [1.837, 2.468, 21.571], [4.116, 7.508, 17.114], [5.712, 9.469, 23.03], [1.643, 2.546, 19.394], [7.089, 5.971, 21.568], [2.861, 2.688, 17.423], [8.204, 4.221, 21.288], [9.036, 4.105, 17.557], [3.274, 5.971, 23.094], [5.511, 7.748, 18.949], [7.092, 9.473, 21.566], [5.256, 7.432, 14.501], [6.842, 1.06, 17.184], [0.472, 0.89, 18.967], [6.764, 5.913, 19.26], [4.422, 7.716, 22.658], [1.837, 5.965, 21.57], [8.526, 9.472, 23.094], [2.302, 4.617, 11.8], [0.463, 5.973, 23.042], [7.089, 2.472, 21.573], [2.976, 8.875, 13.342], [9.298, 0.609, 17.841], [6.812, 9.446, 19.363], [9.64, 2.476, 19.485], [9.246, 8.16, 17.918], [9.811, 6.132, 15.94], [1.952, 0.741, 17.522], [3.897, 9.656, 15.756], [8.525, 2.471, 23.102], [5.713, 5.97, 23.034], [0.465, 2.468, 23.045], [2.953, 4.217, 21.285], [6.665, 7.769, 17.222], [1.422, 8.39, 11.847], [6.716, 8.688, 13.531], [0.809, 4.664, 13.134], [3.612, 5.83, 12.529], [3.166, 6.901, 14.317], [5.644, 5.509, 11.645], [5.321, 8.34, 16.003], [6.372, 3.564, 17.188], [7.028, 7.114, 11.908], [2.017, 5.841, 15.711], [2.976, 6.166, 17.931], [6.56, 9.536, 15.511], [6.703, 2.282, 14.84], [8.237, 6.144, 17.596], [8.796, 7.711, 13.612], [5.419, 0.725, 18.98], [2.63, 2.856, 12.518], [3.681, 4.547, 17.552], [4.193, 9.466, 18.769]]}, "run_times": ["melt and quench of 2 cells with the learned potential PET-MAD, 64 runs (164 atoms): 2,341 to 5,345 s each on 4 vCPUs (AMD EPYC, Intel Xeon).", "r²SCAN relaxation, 128 runs (164 atoms): 129 to 1,800 s each on 16 vCPUs (AMD EPYC, Intel Xeon).", "HSE06 single point, 4 runs (164 atoms): 453 to 1,175 s each on 16 vCPUs (AMD EPYC, Intel Xeon)."]}